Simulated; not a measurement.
{"formula": "W3Al", "space_group": "Cmcm", "property": "optical response and colour of a metal", "method": {"name": "r²SCAN", "program": "dft", "known_error": "In our tests on 21 metals, its reflectance near 633 nm missed the measured one by 4 percentage points in the median, but by 19 to 28 in copper, TiN and AuAl₂, and in an earlier test by 38 in VN."}, "notes": ["The spectrum is that of independent particles, without local fields or spin–orbit coupling. The free electrons' damping isn't calculated, but taken as 0.1 eV. The transitions between bands are smeared by 0.1 eV, and their lifetimes, which would smooth peaks and dips, are left out.", "A reflectance is a flat surface's at normal incidence, and the colour is that of its mirror reflection in daylight. They and ε are means over polarisations. The film is free-standing and has that mean ε, and the sunlight is AM1.5G. The sphere is far smaller than the wavelength, and a value for a range is a mean over photon energy. The dip is the lowest clear local minimum from 390 to 750 nm, and its place is only rough.", "The lowest plasmon is taken as the first energy at which ε₁ rises through zero with an ε₂ under 2, or under 5 if that zero is sharp. The strongest peak of energy loss can lie far higher. Over 8 eV ε₁ often grazes zero, so the plasmon can be many eV wide, and another zero could have counted. Its energy hasn't been tested against measurement."], "caution": "The crystal's structure or ground state is in some doubt; see the notes after the results.", "values": {"unscreened_plasma_energy_of_free_electrons_eV": 3.33, "least_unscreened_plasma_energy_over_polarisations_eV": 2.6, "polarisation_of_plasmon_and_onset": "along c", "lowest_plasmon_eV": 23.55, "interband_onset_eV": null, "reflectance_percent": {"450 nm": 53, "550 nm": 54, "633 nm": 57, "650 nm": 57}, "permittivity_at_633_nm": {"ε1": 8.3, "ε2": 31}, "dip_in_reflectance": {"wavelength_nm": 420, "reflectance_percent": 52}, "interband_ε2": {"0.5 eV": 57, "0.75 eV": 43, "1 eV": 36, "1.25 eV": 31, "1.5 eV": 33, "2 eV": 30, "3 eV": 22, "5 eV": 14}, "colour_CIELAB": {"L*": 79, "a*": 0, "b*": 2, "C*": 2}, "sunlight_absorbed_by_an_opaque_piece_percent": 43, "daylight_through_a_10_nm_film_percent": 15, "width_of_hyperbolic_range_eV": 0.0, "absorption_of_a_small_sphere_in_water_um2_per_um3": {"400 to 700 nm": 8.9, "700 to 1350 nm": 3.4}, "mean_interband_ε2_from_800_to_2500_nm": 38}, "structure": {"cell": {"a": 8.894, "b": 6.279, "c": 4.454}, "sites": [["W", "4c", 0, 0.1192, 0.25], ["W", "8g", 0.2445, 0.3692, 0.25], ["Al", "4c", 0, 0.6276, 0.25]], "relaxed_in": "r²SCAN", "starting_structure": "a calculated one from the Alexandria database"}, "ground_state": {"method": "r²SCAN", "program": "dft", "energy_above_hull_meV_per_atom": 78, "magnetic_order": "none"}, "notes_on_the_results": {"notes": ["The free electrons' plasma energy is 3.33 eV (3.4 along a, 2.6 along b and 3.8 along c). The plasmon is given for light polarised along c, where the crystal conducts best. That polarisation's ε₁ first rises through zero at 0.73 eV, but with an ε₂ of 39 that is too damped to count as a plasmon. The lowest zero that is sharp, or has little loss, is the plasmon at 23.55 eV.", "For light polarised along c, the ε₂ of the transitions between bands is already over 1 at 0.3 eV, the lowest energy that is looked at, so no onset is given. A clear window, in which it stays under 1 just above the plasmon, is looked for only where the plasmon lies under 5 eV.", "At 633 nm, depending on the polarisation, it reflects 56% along a, 56% along b and 59% along c, a contrast of 3 points.", "The absorption of a small sphere of it in water has no strong, clear peak between 0.5 and 5 eV, but rises to 37 μm² per μm³ by 5 eV. The sphere's plasmon needs ε₁ near −3.5 and a small ε₂.", "From 2.50 eV to 2.88 eV, ε₁ is negative for one polarisation and positive for another, and that is the widest of several such stretches. But to count as hyperbolic it has to be larger in size than ε₂ in both, and no such range is 0.05 eV wide. Within that stretch it comes nearest at 2.72 eV, where ε is 6.2 + 24i along a, 7.6 + 20i along b and −1.5 + 25i along c.", "The remaining notes are on the crystal's structure and ground state.", "The crystal lies 78 meV per atom above another structure of this formula, one built by analogy with a form of Mo₃Al, in space group Pm-3n."]}, "run_times": {"this_property": ["r²SCAN single point with independent-particle optics (8 atoms, 490 k-points, 245-point k-mesh for the optics, 116 bands, k·p interpolation between the k-points): 1.7 min on 4 vCPUs (Intel Xeon)."]}}